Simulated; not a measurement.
{"formula": "V12Ga3Sn", "space_group": "Pmmm", "property": "Bader charges", "method": {"name": "r²SCAN, with Bader's analysis of the density", "program": "our DFT code", "known_error": "In our tests on over 100 crystals, our DFT code's and VASP's mean charges of an element differed by 0.01 e in the median, and by about 0.3 e at most, in perchlorates, where our DFT code's match a calculation with all the electrons."}, "notes": ["Sites are numbered by element in the order of the structure's list, and are given only where an element's atoms differ by 0.05 e or more.", "A Bader charge is not an oxidation state: in a salt it's usually smaller, and in an alloy it also counts how the atoms share the space.", "Our own script averages the atoms' charges, and gives any maximum of the density on a bond between two like atoms of a non-metal or metalloid to those atoms.", "Electrons between the atoms, as in an electride, count as an atom's unless the density has a maximum there.", "The values leave out spin–orbit coupling.", "The remaining notes are on the crystal's structure and ground state.", "r²SCAN can give a metal moments that are too large, or that the real one lacks, and can choose the wrong order."], "caution": "The crystal's structure or ground state is in some doubt; see the notes after the results.", "structure": {"cell": {"a": 4.826, "b": 4.859, "c": 9.668}, "sites": [["V", "2i", 0.2536, 0, 0], ["V", "2j", 0.2415, 0, 0.5], ["V", "2r", 0, 0.5, 0.1215], ["V", "2r", 0, 0.5, 0.3645], ["V", "4v", 0.5, 0.2474, 0.2427], ["Ga", "1f", 0.5, 0.5, 0], ["Ga", "2q", 0, 0, 0.2493], ["Sn", "1h", 0.5, 0.5, 0.5]], "relaxed_in": "r²SCAN", "starting_structure": "a calculated one from the Alexandria database"}, "values": {"mean_charges_e": {"V": 0.4, "Ga": -1.16, "Sn": -1.28}, "charges_of_unlike_sites_e": {"V1": 0.41, "V2": 0.42, "V3": 0.35, "V4": 0.4, "V5": 0.41, "Ga1": -1.2, "Ga2": -1.15}, "mean_basin_volumes_Å3": {"V": 12.6, "Ga": 17.7, "Sn": 21.9}}, "ground_state": {"method": "r²SCAN", "program": "our DFT code", "energy_above_hull_meV_per_atom": 44, "magnetic_order": "antiferromagnetic"}, "notes_on_the_results": {"notes": ["The remaining notes are on the crystal's structure and ground state.", "In its magnetic order, a distortion strains the crystal by up to 0.8% and shifts atoms by up to 0.05 Å, which is averaged out in the structure that is given."]}, "run_times": {"this_property": ["Our DFT code, r²SCAN single point with Bader charges (32 atoms, 192 k-points, spin-polarised): 9.5 min on 16 vCPUs (AMD EPYC)."]}}